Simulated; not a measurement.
{"formula": "Sc4CoPd2", "space_group": "R-3m", "property": "magnetic ground state among collinear orders", "method": {"name": "r²SCAN", "program": "dft", "known_error": "On metals of V to Ni other than oxides and halides in our tests, it told rightly whether a magnet has a net moment or is an antiferromagnet in 82 of 96, made strong magnets' net moments 14% too large on average, and gave moments to 13 of 22 that have no magnetic order. Its competing phases and elements may have used any of our builds. Put on one zero, their energies agreed within 0.13 meV per atom in nine of ten, but about one magnetic run in fifty ended in another state."}, "notes": ["The moments are spins alone, and a site's is that within a sphere whose radius is about 0.4 of its atom's shortest bond.", "r²SCAN puts the magnetic metals Cr, Fe and Co too low in energy beside many of their compounds, so one that has been made can seem unstable, most of all where that element is among its competing phases.", "Plain r²SCAN's moments in the antiferromagnetic metals that we tested were about right where the measured ones are large, but 1 to 2 μB too high where those are about 2 μB or less. Plain r²SCAN also gives moments, small or large, to many metals that have no magnetic order."], "caution": "Some of these results are doubtful; see the notes after them.", "structure": {"cell": {"a": 4.555, "c": 22.385}, "sites": [["Sc", "6c", 0, 0, 0.1235], ["Sc", "6c", 0, 0, 0.3745], ["Co", "3a", 0, 0, 0], ["Pd", "6c", 0, 0, 0.2519]], "relaxed_in": "r²SCAN", "starting_structure": "a guess, made by putting other elements into a known structure and scaling its cell"}, "values": {"magnetic_order": "antiferromagnetic", "kind_of_order_is_decided_in_this_method": true, "net_moment_μB_per_formula_unit": 0.0, "site_moments_μB": {"Co": [1.2, -1.2]}, "list_of_orders": [{"order": "the ground state's order (spins opposed in 2/3 of the Co–Co pairs at 4.55 Å and 2/3 at 7.91 Å)", "energy_meV_per_magnetic_atom": -16.3}, {"order": "spins opposed in 2/3 of the Co–Co pairs at 4.55 Å and 1/3 at 7.91 Å", "energy_meV_per_magnetic_atom": -11.7}, {"order": "spins opposed in none of the Co–Co pairs at 4.55 Å and all at 7.91 Å", "energy_meV_per_magnetic_atom": -11.1}, {"order": "parallel spins on Co", "energy_meV_per_magnetic_atom": 0}]}, "ground_state": {"method": "r²SCAN", "program": "dft", "energy_above_hull_meV_per_atom": 91}, "notes_on_the_results": {"notes": ["By their coarse meshes of k-points, the list's energies can be several meV off.", "Spins are opposed in 2/3 of the Co–Co pairs at 4.55 Å. The spins form alternating (012) layers, 3.7 Å apart.", "This is the lowest state found from five collinear starts. The list's distances and energies, per Co, are from rougher runs with fewer k-points, on the structure relaxed from parallel spins. With the full k-points, and relaxed only where that promised a gain, this state lies 17.1 meV per Co below the state whose large Co spins are parallel. Relaxing this order promised next to no gain, so its structure is the one to which the parallel start relaxed. The list leaves out the state without moments, which lies at +58.", "By our own fit to the orders' energies, the couplings compete. So a non-collinear order, which this search leaves out, may be lower."]}}